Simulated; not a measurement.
{"formula": "Y2Zn3In3", "space_group": "Pmmm", "property": "plasma frequency and Fermi velocity", "method": {"name": "r²SCAN", "program": "The DFT code and BoltzTraP2 26.3.1", "known_error": "In our tests on 28 metals, its plasma frequencies missed the measured ones by 13% in the median and were mostly too high, most of all in the magnets Fe and FeSn, at 1.7 and 2.6 times the measured."}, "notes": ["BoltzTraP2 interpolated the bands from 1380 irreducible k-points. The sums over the Fermi surface are at 300 K, without spin–orbit coupling. The plasma frequency is Drude's, unscreened. All electrons are taken to have one mean free path λ, which isn't calculated. Correlations that make electrons heavier are left out."], "values": {"plasma_frequency_eV": 5.19, "rms_fermi_velocity_1e5_m_per_s": 7.28, "resistivity_times_mean_free_path_1e-16_ohm_m2": 14.1, "lowest_plasma_frequency_eV": 4.73, "highest_plasma_frequency_eV": 5.53, "resistivity_times_mean_free_path_along_best_axis_1e-16_ohm_m2": 12.6, "resistivity_times_mean_free_path_along_worst_axis_1e-16_ohm_m2": 16.8}, "structure": {"cell": {"a": 4.376, "b": 4.431, "c": 8.873}, "sites": [["Y", "2q", 0, 0, 0.2448], ["Zn", "1b", 0.5, 0, 0], ["Zn", "2t", 0.5, 0.5, 0.2358], ["In", "1d", 0.5, 0, 0.5], ["In", "1e", 0, 0.5, 0], ["In", "1g", 0, 0.5, 0.5]], "relaxed_in": "r²SCAN", "starting_structure": "a calculated one from the Alexandria database"}, "ground_state": {"method": "r²SCAN", "program": "dft", "energy_above_hull_meV_per_atom": 92, "magnetic_order": "none"}, "notes_on_the_results": {"notes": ["The plasma frequency is 5.53 eV along a, 5.27 along b and 4.73 along c, with a root mean square of 5.19. On their own k-mesh, these sums have 0.42 states per eV and atom at the Fermi level.", "The resistivity times λ is 12.6 × 10⁻¹⁶ Ω m² along a, 13.5 along b and 16.8 along c, with a harmonic mean of 14.1."]}, "run_times": {"this_property": ["r²SCAN single point with band energies (8 atoms, 294 k-points, bands at 92 k-points): 31 s on 4 vCPUs (Intel Xeon).", "r²SCAN single point with band energies, 6 runs (8 atoms, 294 k-points): from 11 s (bands at 216 k-points) to 21 s (bands at 512 k-points) on 16 vCPUs (Intel Xeon), summing to 97 s.", "BoltzTraP2, band interpolation and Boltzmann transport, 4 runs (8 atoms, 7 bands): from 11 s (512 irreducible k-points) to 21 s (1,380 irreducible k-points) on 4 vCPUs (AMD EPYC), summing to 63 s.", "Together these used 32 vCPU-minutes."]}}